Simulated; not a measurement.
{"material": "Cu(001) on Si-ended RuSi(111) (caesium chloride structure)", "family": "metal films on silicides and a germanide", "design": {"metal": "Cu(001)", "substrate": "RuSi(111):Si"}, "interface": "Cu(001) on Si-ended RuSi(111) (caesium chloride structure)", "metal_structure": "fcc", "model": "A clean film on a clean face, at 0 K. It is strained to a common cell with at least six of its atoms to a layer, and never to a smaller one or a multiple of that, even where the two lattices match, so it usually meets the face at many different sites. The work of adhesion is the work to part them, or twice the metal's surface energy if that is less. The contact angle follows from it by the Young–Dupré equation.", "method": "r²SCAN+rVV10 with PAW at 450 eV, in the DFT code. The learned potential PET-MAD searched for the face's reconstruction and the film's placing, and DFT relaxed the lowest that it found, with the ceramic's lower half held and the film's outer layers rigid. There is no dipole correction. Each material's crystal and surface energy, and an insulator's band edges, were calculated once beforehand, and aren't among this design's timed runs.", "check_against_measurements": {"summary": "No measurement of wetting was found for these crystals, so the values are unchecked. On insulating oxides and halides, the same method's changes were 0.73 J/m² off, against 0.84 for predicting none.", "properties": {}}, "warnings": ["This face's ending names its highest atoms, or an ionic crystal's highest cation, which needn't make up its whole outer plane."], "work_of_adhesion_J_per_m2": 2.95, "work_to_part_J_per_m2": 2.95, "work_to_part_before_sides_relax_J_per_m2": 3.36, "work_to_part_by_PET_MAD_J_per_m2": 2.6, "given_back_as_sides_relax_J_per_m2": {"film": 0.28, "ceramic": 0.13}, "contact_angle_degrees": 63, "metal_surface_energy_J_per_m2": 2.02, "ceramic_surface_energy_mean_of_both_faces_J_per_m2": 2.55, "first_layer_above_highest_ceramic_atom_angstrom": 1.65, "first_layer_to_nearest_ceramic_atom": {"Cu–Ru": {"least_angstrom": 2.68, "mean_angstrom": 2.89, "film_atoms": 16, "film_atoms_near_the_least": 13, "near_means_within_angstrom": 0.35}, "Cu–Si": {"least_angstrom": 2.18, "mean_angstrom": 2.35, "film_atoms": 16, "film_atoms_near_the_least": 15, "near_means_within_angstrom": 0.35}}, "in_the_top_angstrom_of_a_cell_of_the_bare_face": "1 Si and 1 Ru", "area_angstrom2": 102.5, "film_principal_strains": [0.0106, 0.0002], "angle_as_laid_between_film_shortest_in_plane_bond_and_face_shortest_repeat_degrees": 15.3, "k_mesh": [4, 2, 1], "crystals": ["RuSi is indexed in Pm-3m, with a = 2.908 Å, as DFT relaxed it. It started from the Materials Project's entry mp-381, which PET-MAD relaxed first."], "structure_relaxed_by_PET_MAD": {"cell_angstrom": [[6.169, 3.562, 0.0], [-10.282, 10.685, 0.0], [0.0, 0.0, 25.439]], "elements": ["Ru", "Ru", "Ru", "Ru", "Ru", "Ru", "Ru", "Si", "Si", "Si", "Si", "Si", "Si", "Si", "Ru", "Ru", "Ru", "Ru", "Ru", "Ru", "Ru", "Si", "Si", "Si", "Si", "Si", "Si", "Si", "Ru", "Ru", "Ru", "Ru", "Ru", "Ru", "Ru", "Si", "Si", "Si", "Si", "Si", "Si", "Si", "Ru", "Ru", "Ru", "Ru", "Ru", "Ru", "Ru", "Si", "Si", "Si", "Si", "Si", "Si", "Si", "Ru", "Ru", "Ru", "Ru", "Ru", "Ru", "Ru", "Si", "Si", "Si", "Si", "Si", "Si", "Si", "Cu", "Cu", "Cu", "Cu", "Cu", "Cu", "Cu", "Cu", "Cu", "Cu", "Cu", "Cu", "Cu", "Cu", "Cu", "Cu", "Cu", "Cu", "Cu", "Cu", "Cu", "Cu", "Cu", "Cu", "Cu", "Cu", "Cu", "Cu", "Cu", "Cu", "Cu", "Cu", "Cu", "Cu", "Cu", "Cu", "Cu", "Cu", "Cu", "Cu", "Cu", "Cu", "Cu", "Cu", "Cu", "Cu", "Cu", "Cu", "Cu", "Cu", "Cu", "Cu", "Cu", "Cu", "Cu", "Cu", "Cu", "Cu", "Cu", "Cu", "Cu", "Cu", "Cu", "Cu"], "positions_angstrom": [[-8.226, 9.498, 5.5], [-0.0, 9.498, 5.5], [-4.113, 9.498, 5.5], [2.056, 5.936, 5.5], [-2.056, 5.936, 5.5], [4.113, 2.374, 5.5], [-0.0, 2.374, 5.5], [-6.169, 10.685, 6.13], [-4.113, 7.123, 6.13], [-2.056, 10.685, 6.13], [-2.056, 3.562, 6.13], [-0.0, 7.123, 6.13], [6.169, 3.562, 6.13], [2.056, 3.562, 6.13], [-4.113, 11.872, 7.111], [-2.056, 8.311, 7.111], [-6.169, 8.311, 7.111], [-0.0, 4.749, 7.111], [-4.113, 4.749, 7.111], [2.056, 1.187, 7.111], [4.113, 4.749, 7.111], [-8.225, 9.498, 7.823], [-0.0, 9.498, 7.823], [-4.113, 9.498, 7.823], [2.056, 5.936, 7.823], [-2.056, 5.936, 7.823], [4.113, 2.374, 7.823], [0.0, 2.374, 7.823], [-6.169, 10.685, 8.686], [-4.113, 7.123, 8.686], [-2.056, 10.685, 8.686], [-2.056, 3.562, 8.686], [0.0, 7.123, 8.686], [0.0, 0.0, 8.686], [2.056, 3.562, 8.686], [-4.112, 11.867, 9.504], [-2.071, 8.305, 9.495], [-6.167, 8.322, 9.508], [-0.014, 4.739, 9.494], [-4.105, 4.755, 9.511], [2.051, 1.19, 9.504], [4.124, 4.746, 9.508], [-8.222, 9.502, 10.342], [0.004, 9.503, 10.323], [-4.118, 9.488, 10.359], [2.065, 5.936, 10.321], [-2.075, 5.926, 10.366], [4.117, 2.376, 10.341], [-0.012, 2.371, 10.362], [-6.174, 10.695, 11.272], [-4.131, 7.114, 11.27], [-2.042, 10.676, 11.263], [-2.075, 3.549, 11.268], [0.006, 7.125, 11.186], [0.005, -0.01, 11.272], [2.056, 3.578, 11.257], [-4.083, 11.841, 11.998], [-2.027, 8.293, 11.982], [-6.194, 8.326, 12.024], [0.003, 4.779, 11.978], [-4.154, 4.725, 12.03], [2.046, 1.23, 12.0], [4.109, 4.716, 12.028], [-8.287, 9.636, 12.746], [-0.052, 9.558, 12.7], [-4.03, 9.39, 12.792], [2.078, 5.871, 12.694], [-2.068, 5.915, 12.825], [4.198, 2.247, 12.742], [-0.053, 2.492, 12.798], [2.19, 6.372, 14.827], [5.313, 8.147, 14.491], [2.841, 8.722, 14.606], [0.488, 9.351, 14.816], [6.135, 10.649, 13.75], [3.564, 11.15, 14.495], [1.072, 11.798, 14.541], [-1.274, 12.454, 14.653], [-3.836, 13.156, 14.439], [-1.969, 10.018, 14.259], [1.696, 14.34, 14.55], [-0.786, 14.99, 14.428], [-3.168, 15.632, 14.542], [4.6, 5.674, 14.547], [-0.1, 17.556, 14.669], [7.748, 7.482, 14.204], [3.103, 4.749, 16.403], [6.24, 6.54, 16.296], [3.841, 7.226, 16.394], [1.317, 7.853, 16.473], [6.81, 8.949, 16.369], [4.442, 9.655, 16.332], [2.036, 10.353, 16.394], [-0.476, 10.951, 16.396], [-2.903, 11.623, 16.335], [5.018, 12.063, 16.363], [2.638, 12.773, 16.299], [0.197, 13.457, 16.359], [-2.265, 14.076, 16.324], [-4.669, 14.772, 16.363], [0.801, 15.887, 16.33], [-1.644, 16.558, 16.335], [2.237, 6.308, 18.159], [5.321, 8.089, 18.159], [2.879, 8.757, 18.159], [0.437, 9.425, 18.159], [5.964, 10.538, 18.159], [3.522, 11.206, 18.159], [1.08, 11.873, 18.159], [-1.362, 12.541, 18.159], [-3.804, 13.209, 18.159], [-2.005, 10.093, 18.159], [1.722, 14.322, 18.159], [-0.719, 14.99, 18.159], [-3.161, 15.658, 18.159], [4.678, 5.64, 18.159], [-0.077, 17.439, 18.159], [7.763, 7.421, 18.159], [3.136, 4.75, 19.939], [6.221, 6.531, 19.939], [3.779, 7.199, 19.939], [1.337, 7.866, 19.939], [6.863, 8.98, 19.939], [4.422, 9.647, 19.939], [1.98, 10.315, 19.939], [-0.462, 10.983, 19.939], [-2.904, 11.651, 19.939], [5.064, 12.096, 19.939], [2.622, 12.764, 19.939], [0.18, 13.432, 19.939], [-2.262, 14.099, 19.939], [-4.704, 14.767, 19.939], [0.823, 15.88, 19.939], [-1.619, 16.548, 19.939]]}, "structure_relaxed_by_DFT": {"cell_angstrom": [[6.169, 3.562, 0.0], [-10.282, 10.685, 0.0], [0.0, 0.0, 25.439]], "elements": ["Ru", "Ru", "Ru", "Ru", "Ru", "Ru", "Ru", "Si", "Si", "Si", "Si", "Si", "Si", "Si", "Ru", "Ru", "Ru", "Ru", "Ru", "Ru", "Ru", "Si", "Si", "Si", "Si", "Si", "Si", "Si", "Ru", "Ru", "Ru", "Ru", "Ru", "Ru", "Ru", "Si", "Si", "Si", "Si", "Si", "Si", "Si", "Ru", "Ru", "Ru", "Ru", "Ru", "Ru", "Ru", "Si", "Si", "Si", "Si", "Si", "Si", "Si", "Ru", "Ru", "Ru", "Ru", "Ru", "Ru", "Ru", "Si", "Si", "Si", "Si", "Si", "Si", "Si", "Cu", "Cu", "Cu", "Cu", "Cu", "Cu", "Cu", "Cu", "Cu", "Cu", "Cu", "Cu", "Cu", "Cu", "Cu", "Cu", "Cu", "Cu", "Cu", "Cu", "Cu", "Cu", "Cu", "Cu", "Cu", "Cu", "Cu", "Cu", "Cu", "Cu", "Cu", "Cu", "Cu", "Cu", "Cu", "Cu", "Cu", "Cu", "Cu", "Cu", "Cu", "Cu", "Cu", "Cu", "Cu", "Cu", "Cu", "Cu", "Cu", "Cu", "Cu", "Cu", "Cu", "Cu", "Cu", "Cu", "Cu", "Cu", "Cu", "Cu", "Cu", "Cu", "Cu", "Cu"], "positions_angstrom": [[-8.226, 9.498, 5.5], [-0.0, 9.498, 5.5], [-4.113, 9.498, 5.5], [2.056, 5.936, 5.5], [-2.056, 5.936, 5.5], [4.113, 2.374, 5.5], [-0.0, 2.374, 5.5], [-6.169, 10.685, 6.13], [-4.113, 7.123, 6.13], [-2.056, 10.685, 6.13], [-2.056, 3.562, 6.13], [-0.0, 7.123, 6.13], [6.169, 3.562, 6.13], [2.056, 3.562, 6.13], [-4.113, 11.872, 7.111], [-2.056, 8.311, 7.111], [-6.169, 8.311, 7.111], [-0.0, 4.749, 7.111], [-4.113, 4.749, 7.111], [2.056, 1.187, 7.111], [4.113, 4.749, 7.111], [-8.225, 9.498, 7.823], [0.0, 9.498, 7.823], [-4.113, 9.498, 7.823], [2.056, 5.936, 7.823], [-2.056, 5.936, 7.823], [4.113, 2.374, 7.823], [0.0, 2.374, 7.823], [-6.169, 10.685, 8.686], [-4.113, 7.123, 8.686], [-2.056, 10.685, 8.686], [-2.056, 3.562, 8.686], [0.0, 7.123, 8.686], [0.0, 0.0, 8.686], [2.056, 3.562, 8.686], [-4.107, 11.868, 9.489], [-2.067, 8.304, 9.483], [-6.162, 8.323, 9.492], [-0.011, 4.74, 9.482], [-4.102, 4.755, 9.496], [2.055, 1.192, 9.489], [4.128, 4.747, 9.493], [-8.218, 9.509, 10.337], [0.01, 9.5, 10.318], [-4.106, 9.485, 10.361], [2.066, 5.942, 10.317], [-2.079, 5.922, 10.381], [4.127, 2.374, 10.335], [-0.009, 2.381, 10.364], [-6.162, 10.705, 11.2], [-4.124, 7.118, 11.21], [-2.029, 10.679, 11.183], [-2.067, 3.55, 11.212], [0.014, 7.128, 11.15], [0.021, -0.007, 11.201], [2.066, 3.583, 11.185], [-4.058, 11.836, 11.964], [-2.005, 8.297, 11.964], [-6.193, 8.339, 11.983], [0.018, 4.79, 11.959], [-4.163, 4.719, 12.021], [2.057, 1.249, 11.966], [4.121, 4.708, 11.989], [-8.302, 9.686, 12.754], [-0.057, 9.597, 12.698], [-4.011, 9.362, 12.809], [2.106, 5.845, 12.693], [-2.063, 5.92, 12.829], [4.239, 2.211, 12.748], [-0.061, 2.52, 12.815], [2.185, 6.392, 14.798], [5.28, 8.1, 14.464], [2.828, 8.727, 14.603], [0.486, 9.331, 14.79], [6.13, 10.639, 13.737], [3.512, 11.168, 14.469], [1.018, 11.792, 14.528], [-1.319, 12.436, 14.642], [-3.873, 13.149, 14.426], [-1.967, 10.008, 14.287], [1.677, 14.338, 14.531], [-0.804, 14.969, 14.417], [-3.174, 15.616, 14.522], [4.576, 5.627, 14.534], [-0.149, 17.53, 14.655], [7.712, 7.506, 14.27], [3.07, 4.741, 16.354], [6.22, 6.528, 16.254], [3.828, 7.216, 16.355], [1.288, 7.838, 16.43], [6.794, 8.942, 16.317], [4.438, 9.656, 16.271], [2.016, 10.349, 16.354], [-0.501, 10.931, 16.348], [-2.928, 11.608, 16.304], [5.002, 12.051, 16.319], [2.616, 12.762, 16.26], [0.17, 13.447, 16.317], [-2.288, 14.065, 16.288], [-4.692, 14.754, 16.319], [0.777, 15.874, 16.294], [-1.671, 16.544, 16.304], [2.22, 6.298, 18.096], [5.305, 8.078, 18.096], [2.863, 8.746, 18.096], [0.421, 9.414, 18.096], [5.947, 10.527, 18.096], [3.505, 11.195, 18.096], [1.064, 11.863, 18.096], [-1.378, 12.531, 18.096], [-3.82, 13.198, 18.096], [-2.021, 10.082, 18.096], [1.706, 14.312, 18.096], [-0.736, 14.979, 18.096], [-3.178, 15.647, 18.096], [4.662, 5.63, 18.096], [-0.093, 17.428, 18.096], [7.747, 7.411, 18.096], [3.12, 4.739, 19.876], [6.204, 6.52, 19.876], [3.762, 7.188, 19.876], [1.321, 7.856, 19.876], [6.847, 8.969, 19.876], [4.405, 9.637, 19.876], [1.963, 10.304, 19.876], [-0.479, 10.972, 19.876], [-2.921, 11.64, 19.876], [5.048, 12.085, 19.876], [2.606, 12.753, 19.876], [0.164, 13.421, 19.876], [-2.278, 14.089, 19.876], [-4.72, 14.757, 19.876], [0.806, 15.87, 19.876], [-1.635, 16.538, 19.876]]}, "run_times": ["search of a film's placings with PET-MAD (134 atoms): 118 s on 16 vCPUs (AMD EPYC).", "r²SCAN+rVV10 relaxation of a slab, 5 runs (64 to 134 atoms): 36 to 740 s each on 16 vCPUs (AMD EPYC)."]}